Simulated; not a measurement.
{"formula": "Cd2Zn2SF6", "space_group": "Fd-3m", "property": "refractive index and optical absorption", "method": {"name": "r²SCAN by independent particles, moved to HSE06's gap, without excitons, local fields, phonons or spin–orbit coupling", "program": "dft", "known_error": "In our tests on 54 crystals with direct gaps over 1.2 eV, it missed the refractive index measured below the gap by 3% on average, while Abbe numbers were about a quarter too high, and absorption near the edge was often only half the measured."}, "notes": ["The remaining notes are on the crystal's structure and ground state.", "The gap of a halide in r²SCAN is typically 25 to 35% too narrow, by our tests."], "values": {"refractive_index_at_long_wavelengths": 1.72, "electronic_permittivity": 2.94, "refractive_index_at_589_nm": 1.74, "abbe_number": 47, "onset_of_direct_absorption_at_1_per_μm_eV": 6.21, "onset_above_band_gap_eV": 1.26, "onset_of_direct_absorption_at_10_per_μm_eV": 6.51, "direct_absorption_at_589_nm_per_μm": 0, "efficiency_of_an_ideal_solar_cell_0.5_μm_thick_by_direct_absorption_percent": 0.0}, "structure": {"origin_choice": 2, "cell": {"a": 10.741}, "sites": [["Cd", "16c", 0, 0, 0], ["Zn", "16d", 0.5, 0.5, 0.5], ["S", "8a", 0.125, 0.125, 0.125], ["F", "48f", 0.4261, 0.125, 0.125]], "relaxed_in": "r²SCAN", "starting_structure": "a calculated one from the Open Quantum Materials Database"}, "ground_state": {"method": "r²SCAN", "program": "dft", "energy_above_hull_meV_per_atom": 47, "magnetic_order": "none"}, "notes_on_the_results": {"notes": ["Every transition is moved up by 1.30 eV, which makes the least direct gap 4.96 eV, as in HSE06. That is also its band gap.", "The transition across r²SCAN's least direct gap, at Γ, is forbidden or nearly so: its Kane energy 2|p|²/m is under 0.01 eV. The first transition at that point whose mean Kane energy is 1 eV or more lies 1.31 eV higher.", "Direct absorption that is under 1 per μm, but can still matter in a thick piece, begins at the least direct gap of 4.96 eV.", "Up to 12 eV, the mean ε₂, smoothed by 0.1 eV, has peaks of 5.0 at 8.0 eV, 5.0 at 8.8 eV and 3.4 at 10.0 eV.", "The onsets share the error of HSE06's gap. In our tests on crystals other than halides to which it gave 4 to 6 eV, HSE06 missed 14 measured band gaps by 0.4 eV on average, nearly always too narrow, and 28 edges of absorption by as much, either way."]}, "run_times": {"this_property": ["HSE06 single point with band energies (22 atoms, 16 k-points, bands at 2 k-points): 31 s on 16 vCPUs (Intel Xeon).", "r²SCAN single point with independent-particle optics (22 atoms, 4×4×4 k-mesh, 179 bands, k·p interpolation between the k-points): 1.7 min on 4 vCPUs (Intel Xeon).", "r²SCAN single point with independent-particle optics (22 atoms, 4×4×4 k-mesh, 1 k-point for the optics, 39 empty bands): 28 s on 4 vCPUs (Intel Xeon).", "Together these used 17 vCPU-minutes."]}}